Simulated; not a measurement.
{"formula": "Tm3Ni6Al2", "space_group": "Im-3m", "property": "surface energy and work function", "of": {"face": "(1 0 0)", "terminations": ["4 Ni, with Tm at 0.35 Å beneath it as cut", "Tm4Ni4, with 4 Ni at 1.45 Å beneath it as cut"]}, "method": {"name": "r²SCAN on a slab", "program": "our DFT code", "known_error": "In our r²SCAN tests, work functions were 0.2 eV too low on average and up to 0.7 (37 faces of 16 crystals), and five elements' mean surface energies within 21% of measurement; compounds' are untested."}, "notes": ["The slab has no spin, so any moment that Ni would take up at the face is left out.", "The surface stress is rough: in our test on one face of a metal, it went from 0.8 to 1.9 N/m with the mesh and the thickness.", "The cut breaks 20.8 Tm–Ni (2.73 to 2.96 Å), 15.6 Ni–Ni (2.53 to 2.90 Å), 10.4 Tm–Al (3.13 Å), 6.5 Tm–Tm (3.61 to 3.65 Å) and 5.2 Ni–Al (2.43 Å) bonds per nm², for the two new faces together.", "The slab's two sides differ, so its energy and stress are their means, and any pair of numbers is in the order of the terminations.", "The slab is bare and stoichiometric. A learned potential (PET-OMat) chose its cut and starting positions, from which r²SCAN relaxed it, with its middle held. A reconstruction may have been missed, and no other thickness was tried.", "The remaining notes are on the crystal's structure and ground state.", "Tm is calculated as trivalent, with its 4f electrons held in the core, so their moment and levels are left out. Its PAW file is pslibrary's, regenerated with an added f projector that was set by agreement with VASP."], "structure": {"cell": {"a": 8.774}, "sites": [["Tm", "12e", 0.2943, 0, 0], ["Ni", "24h", 0, 0.3347, 0.3347], ["Al", "8c", 0.25, 0.25, 0.25]], "relaxed_in": "r²SCAN", "starting_structure": "a calculated one from the Materials Project", "slab": {"atoms": 66, "thickness_A": 13.2, "surface_cell": {"a": 8.77, "b": 8.77, "gamma": 90.0}}}, "values": {"mean_surface_energy_J_per_m2": 1.81, "work_function_eV": [3.84, 3.19], "mean_tensile_surface_stress_averaged_over_directions_N_per_m": 0.9, "outer_atoms_move_out_from_slab_middle_A": [{"Ni": -0.34}, {"Tm": -0.06, "Ni": -0.16}]}, "ground_state": {"method": "r²SCAN", "program": "our DFT code", "energy_above_hull_meV_per_atom": 0, "magnetic_order_without_4f_moments": "none"}, "run_times": {"this_property": ["The learned potential PET-OMat, first guess at the structure, which DFT may not use (22 atoms): 7 s on 4 vCPUs (AMD EPYC).", "The learned potential PET-OMat, screening and relaxations of candidate slabs, 4 runs: from 44 s (at most 112 atoms, 1 face) to 2.4 min (at most 112 atoms, 7 faces) on 16 vCPUs (Intel Xeon), summing to 5.2 min.", "Our DFT code, r²SCAN relaxation in a fixed cell, 5 runs (cell with vacuum): from 47 s (44 atoms, 25 k-points, 4 steps) to 2.0 min (66 atoms, 15 k-points, 5 steps) on 16 vCPUs, summing to 7.7 min.", "Our DFT code, r²SCAN single point, 8 runs: from 47 s (44 atoms, 64 k-points, cell with vacuum) to 3.5 min (66 atoms, 40 k-points, cell with vacuum) on 16 vCPUs, summing to 15 min.", "Together these used 7.5 vCPU-hours.", "These runs were for 5 cuts of its faces together."]}}